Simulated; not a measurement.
{"formula": "K2FeCl5·H2O", "space_group": "Pnma", "property": "relaxed structure and formation energy", "method": {"name": "r²SCAN+U (U = 2.5 eV on Fe)", "program": "dft", "known_error": "On oxides and halides with a U in our tests, it missed measured formation enthalpies by 0.03 eV per atom and volumes by 1% on average. Its competing phases and elements may have used one too. Put on one zero, their energies agreed within 0.13 meV per atom in nine of ten, but about one magnetic run in fifty ended in another state."}, "notes": ["The hull is built from a list of measured and predicted phases of these elements, in the same method. Most of those were relaxed by a learned potential and then loosely by DFT, which in a few left the potential's cell as it was.", "The energies of the metals with a U, and of O₂, F₂ and Cl₂, each have a shift that is fitted to measured formation enthalpies.", "A label such as Cl1 counts that element's sites, in the structure's order.", "The formation energy is relative to bcc K, Fe's fitted energy, O₂'s fitted energy, H₂ molecules and Cl₂'s fitted energy.", "Our list of phases has no other structure of this formula, so none was compared.", "In our tests on five chlorides and bromides, the gap in r²SCAN with a U was up to 1.5 eV too narrow.", "r²SCAN+U can choose the wrong magnetic order, or give one to a crystal that really has none."], "structure": {"cell": {"a": 13.613, "b": 9.428, "c": 7.325}, "sites": [["K", "8d", 0.1497, 0.0022, 0.1304], ["Fe", "4c", 0.3906, 0.25, 0.1947], ["O", "4c", 0.0167, 0.25, 0.4608], ["H", "8d", 0.0371, 0.1664, 0.5301], ["Cl", "4c", 0.2495, 0.25, 0.3797], ["Cl", "4c", 0.2923, 0.25, 0.9232], ["Cl", "4c", 0.4924, 0.25, 0.4654], ["Cl", "8d", 0.1008, 0.4973, 0.6912]], "relaxed_in": "r²SCAN+U (U = 2.5 eV on Fe)", "before_relaxation": {"source": "a measured one from the Crystallography Open Database", "space_group": "Pnma", "cell": {"a": 13.452, "b": 9.631, "c": 7.003}, "sites": [["K", "8d", 0.1462, 0.0023, 0.146], ["Fe", "4c", 0.3859, 0.25, 0.1939], ["O", "4c", 0.0088, 0.25, 0.4839], ["H", "8d", 0.035, 0.1686, 0.5441], ["Cl", "4c", 0.2475, 0.25, 0.3957], ["Cl", "4c", 0.2814, 0.25, 0.9215], ["Cl", "4c", 0.4938, 0.25, 0.4674], ["Cl", "8d", 0.1045, 0.5038, 0.6859]]}}, "values": {"formation_energy_eV_per_atom": -1.541, "energy_above_hull_meV_per_atom": 0, "band_gap_eV": 2.42, "gap_is_direct": true, "least_direct_gap_eV": 2.42, "density_g_per_cm3": 2.33, "volume_Å3_per_atom": 21.37, "magnetic_order": "antiferromagnetic", "kind_of_order_is_decided_in_this_method": true, "net_moment_μB_per_formula_unit": 0.0, "dimensions_of_bonding": 3, "is_polar": false, "nearest_neighbours_Å": {"O–H": 0.98, "Fe–O": 2.06, "H–Cl": 2.13, "Fe–Cl": 2.35, "K–Cl": 3.25}, "neighbours": {"K": "9 Cl at 3.25 to 3.65 Å [1 more Cl at 4.16 Å]", "Fe": "1 O at 2.06 Å and 5 Cl at 2.35 to 2.42 Å [FeOCl₅ octahedron]", "O": "2 H at 0.98 Å (107° apart) and 1 Fe at 2.06 Å", "H": "1 O at 0.98 Å, facing 1 Cl at 2.13 Å (O–H···Cl 171°)", "Cl1, Cl2 and Cl3": "1 Fe at 2.35 to 2.42 Å and 4 K at 3.25 to 3.40 Å", "Cl4": "1 H at 2.13 Å (bonded to another atom), 1 Fe at 2.39 Å and 3 K (1 at 3.29, 1 at 3.43 and 1 at 3.65 Å)"}, "shortest_distances_of_other_pairs_Å": {"K–O": 3.82}, "lowest_mixture_of_other_formulas": [{"formula": "KFeCl4", "space_group": "P2_1/c", "share_of_atoms": 0.545, "formation_energy_eV_per_atom": -1.499, "structure_is_from": "the Materials Project"}, {"formula": "H2O", "space_group": "Cmc2_1", "share_of_atoms": 0.273, "formation_energy_eV_per_atom": -1.094, "structure_is_from": "the Materials Project"}, {"formula": "KCl", "space_group": "Fm-3m", "share_of_atoms": 0.182, "formation_energy_eV_per_atom": -2.226, "structure_is_from": "the Materials Project"}], "energy_above_that_mixture_meV_per_atom": -20}, "measured": ["Measured at 15 K: a = 13.452 Å, b = 9.631 Å and c = 7.003 Å (Schultz and Carlin, Acta Crystallographica B, 1995; COD 9011379). The relaxed volume is 3.6% larger. In the measured cell, the relaxed fractional coordinates put every atom within 0.20 Å of its measured place.", "The measured magnetic order is antiferromagnetic, by neutron scattering (quoted by Ackermann et al., arXiv:1408.3997, 2014).", "The measured direction of the moments is along the 13.8 Å axis, at 2 K, by magnetic susceptibility, on a single crystal (Ackermann et al., arXiv:1408.3997, 2014).", "A real order can be non-collinear, or repeat over a longer distance than any of the few arrangements that are calculated.", "Measured: density 2.32 g/cm³ (orthorhombic).", "Measured: density 2.37 g/cm³ (erythrosiderite, given as specific gravity).", "Measured: density 2.372 g/cm³ (erythrosiderite, synthetic).", "Measured: volume 20.62 Å³/atom (15 K, diffraction)."], "notes_on_the_results": {"notes": ["DFT reaches this structure both by itself and after a learned potential has taken the relaxation's first steps. No distortion of lower symmetry was looked for, except any that an order of spins or orbitals brings, so the crystal may be unstable against one.", "The relaxed crystal is itself among the listed phases, one from the Materials Project, and the Materials Project or the COD lists a sample in its space group.", "Occupations of the d shells' natural orbitals, out of 1 for each spin, with U = 2.5 eV on Fe: Fe, majority 1.00 × 4, 0.99 and minority 0.35, 0.29, 0.08 × 2, 0.07.", "The band gap is direct, at the zone-boundary point k = (0, 0.5, 0). Here k is in the reciprocal axes of the conventional cell."]}, "run_times": {"relaxation_and_ground_state": ["The learned potential PET-OMat, first guess at the structure, which DFT may not use (44 atoms): 20 s on 4 vCPUs (AMD EPYC).", "r²SCAN+U single point, 21 runs (spin-polarised): from 13 s (44 atoms, 12 k-points, light settings) to 68 s (44 atoms, 48 k-points) on 16 vCPUs (AMD EPYC), summing to 8.9 min.", "r²SCAN+U relaxation, 2 runs (44 atoms, spin-polarised): 36 s (8 k-points, 6 steps) and 43 s (12 k-points, 7 steps) on 16 vCPUs (AMD EPYC).", "r²SCAN+U single point (44 atoms, 12 k-points, light settings): 33 s on 4 vCPUs (AMD EPYC).", "r²SCAN+U single point with band energies, 3 runs (44 atoms, 48 k-points, spin-polarised): from 1.7 min (bands at 17 k-points) to 3.1 min (bands at 51 k-points) on 16 vCPUs (AMD EPYC), summing to 6.5 min.", "Together these used 4.5 vCPU-hours."]}}